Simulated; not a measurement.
{"formula": "TiSiTe3", "space_group": "R-3", "property": "relaxed structure and formation energy", "method": {"name": "r²SCAN+rVV10", "program": "dft", "known_error": "On layered crystals in our tests, it missed measured formation enthalpies by 0.08 eV per atom and volumes by 1.9% on average. Its competing phases and elements may have used one too. Put on one zero, their energies agreed within 0.13 meV per atom in nine of ten, but about one magnetic run in fifty ended in another state."}, "notes": ["A learned potential took the relaxation's first steps, and DFT finished it. No distortion of lower symmetry was looked for, except any that an order of spins or orbitals brings, so the crystal may be unstable against one.", "The values with spin–orbit coupling rest on a further run, with no atom moved and the spins started along c. All the others leave it out.", "The hull is built from a list of measured and predicted phases of these elements, in the same method. Most of those were relaxed by a learned potential and then loosely by DFT, which in a few left the potential's cell as it was.", "In our tests the cohesive energies of 22 transition metals missed by 0.4 eV per atom on average, and a compound carries its elements' errors in proportion.", "The formation energy is relative to ω-Ti (lower in r²SCAN+rVV10 than its usual form), diamond Si and trigonal Te.", "Our list of phases has no other structure of this formula, so none was compared.", "Its gap is called direct or indirect in the zone of the magnetic cell, which is twice as large as the crystal's primitive cell and folds its bands.", "Without a U, the gap in r²SCAN+rVV10 of a compound with moments on an open d shell can be several times too narrow.", "r²SCAN+rVV10 can choose the wrong magnetic order, or give one to a crystal that really has none."], "caution": "Some of these results are doubtful; see the notes after them.", "values": {"formation_energy_eV_per_atom": -0.5, "energy_above_hull_meV_per_atom": 31, "cohesive_energy_eV_per_atom": 3.95, "band_gap_eV": 0.31, "gap_is_direct": false, "least_direct_gap_eV": 0.38, "density_g_per_cm3": 5.32, "volume_Å3_per_atom": 28.63, "magnetic_order": "antiferromagnetic", "kind_of_order_is_decided_in_this_method": false, "net_moment_μB_per_formula_unit": 0.0, "formation_energy_with_spin_orbit_eV_per_atom": -0.491, "band_gap_with_spin_orbit_eV": 0.3, "dimensions_of_bonding": 2, "is_polar": false, "nearest_neighbours_Å": {"Si–Si": 2.28, "Si–Te": 2.51, "Ti–Te": 2.86}, "neighbours": {"Ti": "6 Te at 2.86 Å [TiTe₆ octahedron, angles 84 to 99°]", "Si": "1 Si at 2.28 Å and 3 Te at 2.51 Å [SiTe₃, with angles of 113°]", "Te": "1 Si at 2.51 Å and 2 Ti at 2.86 Å"}, "shortest_distances_of_other_pairs_Å": {"Ti–Ti": 3.96}, "lowest_mixture_of_other_formulas": [{"formula": "TiTe2", "space_group": "P-3m1", "share_of_atoms": 0.6, "formation_energy_eV_per_atom": -0.83, "structure_is_from": "the Materials Project"}, {"formula": "Si2Te3", "space_group": "P1", "share_of_atoms": 0.333, "formation_energy_eV_per_atom": -0.097, "structure_is_from": "our own calculations"}, {"formula": "Si", "share_of_atoms": 0.067}], "energy_above_that_mixture_meV_per_atom": 31}, "structure": {"cell": {"a": 6.86, "c": 21.079}, "sites": [["Ti", "6c", 0, 0, 0.1662], ["Si", "6c", 0, 0, 0.4458], ["Te", "18f", 0.0011, 0.3542, 0.4147]], "relaxed_in": "r²SCAN+rVV10", "before_relaxation": {"source": "a calculated one from the Alexandria database", "space_group": "R-3", "cell": {"a": 6.845, "c": 22.302}, "sites": [["Ti", "6c", 0, 0, 0.1665], ["Si", "6c", 0, 0, 0.4484], ["Te", "18f", 0.0004, 0.3579, 0.4185]]}}, "notes_on_the_results": {"notes": ["Through its 6 Te, Ti shares edges with 3 Ti, and corners with 6 Si. Through its 3 Te, Si shares corners with 6 Ti.", "The strongest bonds, judged by their lengths, form layers, and the shortest contact between those is Te–Te at 4.09 Å.", "The magnetic order is undecided, since the states that were compared may fill their orbitals differently.", "In its magnetic order, a distortion strains the crystal by up to 0.7% and shifts atoms by up to 0.06 Å, which is averaged out in the structure that is given. Before that averaging, Ti has 6 Te (2 at 2.83 and 4 at 2.87 Å).", "Spin–orbit coupling changes the gap by at most a third, and on average narrows the direct gaps by under a third of the least one, so the bands are taken not to be inverted by it."]}, "run_times": {"relaxation_and_ground_state": ["The learned potential PET-MAD, first guess at the structure, which DFT may not use (10 atoms): 12 s on 4 vCPUs (AMD EPYC).", "r²SCAN+rVV10 single point (10 atoms, 50 k-points, spin-polarised): 12 s on 4 vCPUs (AMD EPYC).", "r²SCAN+rVV10 single point, 12 runs (light settings): from 8 s (10 atoms, 196 k-points) to 71 s (20 atoms, 100 k-points, spin-polarised) on 16 vCPUs, summing to 7.7 min.", "r²SCAN+rVV10 relaxation, 2 runs (10 atoms, spin-polarised): 76 s (7×7×7 k-mesh, 2 steps) and 3.2 min (196 k-points, 9 steps) on 16 vCPUs (AMD EPYC).", "r²SCAN+rVV10 single point, 5 runs (spin-polarised, light settings): from 16 s (10 atoms, 200 k-points) to 33 s (20 atoms, 98 k-points) on 16 vCPUs (AMD EPYC), summing to 2.1 min.", "r²SCAN+rVV10 single point (10 atoms, 81 k-points, spin-polarised, light settings): 26 s on 4 vCPUs (AMD EPYC).", "r²SCAN+rVV10 relaxation, 6 runs (spin-polarised): from 66 s (10 atoms, 336 k-points, 2 steps) to 7.9 min (20 atoms, 160 k-points, 6 steps) on 16 vCPUs (AMD EPYC), summing to 20 min.", "r²SCAN+rVV10 single point with band energies, 4 runs (20 atoms, spin-polarised): from 30 s (24 k-points, bands at 17 k-points) to 1.8 min (72 k-points, bands at 148 k-points) on 16 vCPUs (AMD EPYC), summing to 5.2 min.", "r²SCAN+rVV10+SOC single point with band energies, 2 runs (20 atoms, 24 k-points): 8.8 min (bands at 17 k-points) and 82 min (with a search for the band edges over many further k-points) on 16 vCPUs (AMD EPYC).", "Together these used 35 vCPU-hours."]}}